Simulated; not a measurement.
{"formula": "YNiIn2", "space_group": "Cmcm", "property": "vacancy", "of": {"defect": "Ni vacancy", "charge": 0}, "method": {"name": "r²SCAN supercell, relaxed in a fixed cell", "program": "dft", "known_error": "In 25 pure metals the vacancy's energy was 0.3 eV from the measured one on average and up to 1.1 eV off; no alloy or metallic compound was checked, and of magnetic compounds only two oxides, whose O vacancies were 0.3 and 0.9 eV too high."}, "notes": ["It is in a supercell of 48 atoms that repeats every 10.5 Å.", "In the compound the chemical potential of Ni is at most its element's, and wherever it is lower, the vacancy costs less by as much."], "values": {"formation_energy_with_its_atom_put_in_its_element_eV": 1.13, "the_same_with_no_atom_moved_eV": 1.18, "element_as": "ferromagnetic fcc Ni (space group Fm-3m)", "change_of_net_moment_muB": 0.0}, "structure": {"cell": {"a": 4.311, "b": 10.467, "c": 7.3}, "sites": [["Y", "4c", 0, 0.0674, 0.25], ["Ni", "4c", 0, 0.7876, 0.25], ["In", "8f", 0, 0.3553, 0.0496]], "relaxed_in": "r²SCAN", "starting_structure": "a measured one from the Crystallography Open Database"}, "ground_state": {"method": "r²SCAN", "program": "dft", "energy_above_hull_meV_per_atom": 0, "magnetic_order": "none"}, "notes_on_the_results": {"notes": ["Relaxing moves the nearest atoms: 6 In by between 0.08 Å inwards and 0.02 Å outwards; 3 Y by 0.02 Å outwards on average.", "A learned potential (PET-OMat) gave DFT its first guess, and found no other low minimum by pushing the atoms around this vacancy."]}, "run_times": {"this_property": ["The learned potential PET-OMat, relaxations of a supercell with a vacancy (47 atoms, 1 defect position): 28 s on 16 vCPUs (AMD EPYC).", "r²SCAN relaxation in a fixed cell, 2 runs (3×3×3 k-mesh, 4 steps): 36 s (48 atoms) and 42 s (47 atoms) on 16 vCPUs (AMD EPYC).", "r²SCAN single point, 5 runs: from 11 s (8 atoms, 864 k-points) to 2.7 min (47 atoms, 144 k-points) on 16 vCPUs (AMD EPYC), summing to 5.7 min.", "r²SCAN single point (8 atoms, 162 k-points): 12 s on 4 vCPUs (AMD EPYC).", "Together these used 2.0 vCPU-hours.", "Its runs, timed or not, include those on the perfect crystal, but not any shared ones behind its element's energy."]}}